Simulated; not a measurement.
{"material": "amorphous Ge₄₈In₁₁S₂₅Se₁₆", "nominal_atomic_percent": {"Ge": 48.0, "In": 11.0, "S": 25.0, "Se": 16.0}, "how_its_cells_were_made": "A learned potential (a NEP) cooled 6 melts of about 100 atoms (starting temperature 1200 K) at 0.7 K/ps, under 0.3 GPa, and another, PET-MAD, annealed them. VASP, in r²SCAN+rVV10 without spin, then relaxed each glass's atoms and volume at 0 K. The melts were cooled under a load, which was chosen to bring six trial glasses near their measured densities. So fast a quench leaves more disorder than a real glass has, and the composition may really crystallise or unmix.", "cell": "Number 2 of 6. One cell's values scatter about the glass's.", "atoms_in_the_cell": {"Ge": 49, "In": 12, "S": 25, "Se": 16}, "structure": {"method": "A learned potential's quench, last relaxed in r²SCAN+rVV10 by our DFT code.", "cubic_cell_side_angstrom": 13.498, "positions_angstrom": {"Ge": [[12.99, 9.86, 8.88], [9.52, 4.62, 8.51], [6.86, 10.25, 3.89], [7.95, 1.14, 8.06], [8.46, 1.56, 3.51], [8.15, 3.7, 4.94], [6.16, 6.57, 5.59], [6.04, 4.4, 8.91], [9.3, 9.35, 3.73], [10.49, 3.33, 10.41], [7.37, 8.09, 8.77], [2.32, 13.28, 4.4], [12.18, 11.94, 5.8], [10.55, 10.41, 1.72], [3.17, 11.62, 1.11], [12.67, 3.0, 3.37], [11.44, 6.3, 1.51], [9.85, 2.03, 1.41], [12.95, 10.75, 2.37], [3.6, 0.59, 0.9], [12.2, 10.93, 10.94], [2.52, 4.43, 7.42], [1.4, 6.88, 7.36], [3.41, 2.12, 7.18], [13.35, 12.78, 3.81], [7.19, 1.74, 11.63], [7.68, 3.44, 7.33], [0.95, 8.07, 9.51], [5.51, 5.75, 13.03], [10.84, 6.34, 7.23], [4.65, 5.75, 7.38], [0.74, 11.62, 0.48], [10.43, 10.11, 5.88], [9.41, 13.22, 6.7], [4.63, 9.94, 13.46], [4.22, 0.8, 9.13], [5.23, 2.53, 1.05], [1.06, 4.61, 2.78], [9.7, 10.61, 11.44], [3.2, 8.18, 1.22], [5.17, 2.68, 10.49], [4.25, 3.7, 12.57], [7.65, 2.81, 0.33], [0.15, 0.27, 12.92], [2.44, 12.4, 9.48], [0.54, 10.72, 6.87], [11.04, 8.72, 7.88], [13.31, 8.0, 13.1], [11.68, 1.88, 12.78]], "In": [[0.09, 4.68, 10.47], [2.05, 4.56, 0.26], [10.22, 5.38, 4.85], [0.06, 3.2, 7.1], [3.36, 8.23, 10.54], [6.76, 11.12, 10.29], [5.44, 10.0, 7.09], [10.12, 6.04, 12.07], [4.27, 3.19, 3.49], [5.24, 12.66, 5.19], [1.3, 8.91, 3.07], [7.38, 12.43, 0.93]], "S": [[2.52, 4.76, 4.45], [6.33, 13.23, 12.29], [6.54, 5.0, 3.97], [2.35, 1.44, 2.64], [9.69, 7.18, 3.05], [4.05, 7.82, 8.01], [10.8, 4.1, 2.41], [11.73, 3.05, 5.41], [9.56, 8.74, 9.65], [1.44, 1.14, 6.61], [6.61, 0.34, 2.89], [12.83, 7.13, 10.89], [5.0, 1.96, 5.57], [12.54, 2.63, 9.48], [12.88, 5.62, 7.86], [8.05, 7.41, 6.51], [2.05, 7.14, 12.97], [8.62, 11.13, 6.87], [11.49, 13.29, 7.48], [12.33, 0.92, 2.55], [0.56, 10.16, 12.19], [13.18, 6.43, 3.12], [6.19, 13.26, 8.39], [9.67, 13.44, 4.5], [3.04, 11.11, 3.32]], "Se": [[9.95, 12.51, 0.63], [6.74, 9.94, 1.4], [5.16, 8.46, 4.52], [5.7, 7.62, 11.6], [10.13, 8.94, 13.28], [3.94, 10.88, 10.74], [2.6, 4.79, 9.92], [2.36, 1.07, 12.35], [2.82, 11.36, 7.15], [7.84, 5.72, 9.94], [7.78, 5.21, 0.27], [4.54, 6.24, 1.69], [9.14, 1.1, 10.2], [12.96, 4.08, 13.0], [12.79, 13.2, 10.71], [0.5, 8.6, 5.67]]}}, "density": {"method": "The volume that VASP's r²SCAN+rVV10 gave after the learned potential's quench.", "known_error": "It was about 4% under the measured density in 32 chalcogenide glasses and films.", "g_per_cm3": 4.73}, "thermal_conductivity": {"method": "Calculated by the harmonic theory of Allen and Feldman, in r²SCAN+rVV10 without spin, by our plane-wave PAW DFT code. That relaxed the cell's atoms again at its volume, to 0.003 eV/Å, and found its force constants by perturbation theory, at 300 eV and Γ. They were interpolated to 4×4×4 wavevectors, with the long-ranged forces of the Born charges. A mode's diffusivity sums its couplings to the others by the heat flux, and we gave that sum's delta function a Gaussian's standard deviation of 0.49 meV, which is four spacings of the lower half of the modes. The modes have Bose–Einstein statistics, and the structure is frozen at every temperature. Anharmonicity, the long free paths of sound waves, any electrons' heat and a film's interfaces are left out.", "known_error": "It usually reads low, and it failed its check on changes. For about 35 chalcogenide glasses and films at room temperature, it gave a median of about 0.75 of the measured value, and 0.6 to 1.15 for eight in ten. Most bulk selenides read about 0.7, as did Ge₂Sb₂Te₅, the best-measured film, while one laboratory's films and two Te-rich glasses mostly read high. It followed the changes among bulk Ge–Ga–Se glasses, but among like tellurides it did worse than assuming none. Other temperatures are unchecked, and many such glasses soften or crystallise below 600 K.", "at_300_k_w_per_m_k": 0.255, "along_x_y_and_z_at_300_k_w_per_m_k": [0.247, 0.269, 0.25], "by_temperature_w_per_m_k": {"100 K": 0.217, "150 K": 0.239, "200 K": 0.248, "250 K": 0.253, "300 K": 0.255, "400 K": 0.258, "500 K": 0.259, "600 K": 0.26}}, "dielectric_response": {"method": "Perturbation theory in r²SCAN+rVV10 by our DFT code, on one shifted k-point, with the ions' part from the harmonic modes at Γ. One soft mode can dominate that part in a cell.", "known_error": "These weren't checked against measurements, and defect levels in a quenched cell's gap can inflate them. In 99 chalcogenide cells the electronic constant was a median 6% above that of a method in VASP, and the static one 9%. In this cell, the program warned that the k-points may be too few for this response.", "electronic_dielectric_constant": 15.0, "static_dielectric_constant": 26.4, "mean_born_charges_e": {"Ge": 1.46, "In": 2.86, "S": -2.67, "Se": -2.43}}, "run_times": ["r²SCAN+rVV10 relaxation, perturbation theory with a field and Allen–Feldman sums in our DFT code (102 atoms): 695 s on 16 vCPUs (AMD EPYC)."]}